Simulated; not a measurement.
{"series": "Loss of Cl from ZrClₙ(OiPr)₄₋ₙ as a radical, in the gas", "what_changes": "the number of Cl ligands, n", "about": "These values are gathered from the members' own records, and the series may have further members that aren't given here. A pair of members is compared in the methods that have both. The methods disagree on it if two put it in opposite orders, each by more than any stated margin, and it's otherwise too close to tell if one is within that margin. Signs are counted likewise. A percentage is null where the mean size is within the margin. Agreement between methods doesn't show that they're right.", "quantities": [{"quantity": "the reaction's enthalpy at 298 K, in kJ/mol", "methods_and_checks": ["Single points, in Gaussian bases, on PBE0-D3(BJ) structures, with shared vibrational and spin–orbit terms. CCSD(T) is in a triple-zeta basis, with MP2's correction to quadruple zeta. A member may never have been made. The check that follows covers only the members that are marked as within it. On 30 measured transition metals' bond enthalpies (nearly all to F, Cl or methyl, and none of them to Zr or Hf), ωB97M-V is off by a mean of 18 kJ/mol (4.8%), and passes the marks that were set beforehand."], "members": [{"member": "ZrCl(OiPr)3", "ωB97M-V": 511.1, "PBE0-D3(BJ)": 504.6, "r²SCAN-D4": 506.2, "ωB97M(2)": 505.7}, {"member": "ZrCl2(OiPr)2", "ωB97M-V": 499.1, "PBE0-D3(BJ)": 494.5, "r²SCAN-D4": 498.2, "ωB97M(2)": 495.9, "CCSD(T)": 492.1}, {"member": "ZrCl3(OiPr)", "ωB97M-V": 486.3, "PBE0-D3(BJ)": 484.1, "r²SCAN-D4": 490.1, "ωB97M(2)": 484.8, "CCSD(T)": 481.2}, {"member": "ZrCl4", "ωB97M-V": 473.1, "PBE0-D3(BJ)": 473.3, "r²SCAN-D4": 481.3, "ωB97M(2)": 473.0, "CCSD(T)": 469.7}], "agreement": {"margin": 4.0, "all methods": {"on_each_member's_sign": {"agree": 4, "disagree": 0}, "on_each_pair's_order": {"agree": 6, "disagree": 0}}, "PBE0-D3(BJ) against ωB97M-V": {"on_each_member's_sign": {"agree": 4, "disagree": 0}, "on_each_pair's_order": {"agree": 6, "disagree": 0}, "mean_difference": -3.28, "mean_absolute_difference_as_percent_of_the_mean_size": 0.7, "mean_absolute_difference_in_changes_between_members_as_percent_of_their_mean_size": 17.7}, "r²SCAN-D4 against ωB97M-V": {"on_each_member's_sign": {"agree": 4, "disagree": 0}, "on_each_pair's_order": {"agree": 6, "disagree": 0}, "mean_difference": 1.55, "mean_absolute_difference_as_percent_of_the_mean_size": 0.9, "mean_absolute_difference_in_changes_between_members_as_percent_of_their_mean_size": 34.7}, "ωB97M(2) against ωB97M-V": {"on_each_member's_sign": {"agree": 4, "disagree": 0}, "on_each_pair's_order": {"agree": 6, "disagree": 0}, "mean_difference": -2.55, "mean_absolute_difference_as_percent_of_the_mean_size": 0.5, "mean_absolute_difference_in_changes_between_members_as_percent_of_their_mean_size": 13.9}, "CCSD(T) against ωB97M-V": {"on_each_member's_sign": {"agree": 3, "disagree": 0}, "on_each_pair's_order": {"agree": 3, "disagree": 0}, "mean_difference": -5.17, "mean_absolute_difference_as_percent_of_the_mean_size": 1.1, "mean_absolute_difference_in_changes_between_members_as_percent_of_their_mean_size": 13.8}}}, {"quantity": "the length of the bond that breaks, in Å", "methods_and_checks": ["Relaxed in PBE0-D3(BJ), in the DFT code. On 33 measured gas-phase bond lengths, PBE0-D3(BJ) is off by a mean of 0.009 Å (0.5%), and passes the marks that were set beforehand."], "members": [{"member": "ZrCl(OiPr)3", "PBE0-D3(BJ)": 2.398}, {"member": "ZrCl2(OiPr)2", "PBE0-D3(BJ)": 2.373}, {"member": "ZrCl3(OiPr)", "PBE0-D3(BJ)": 2.345}, {"member": "ZrCl4", "PBE0-D3(BJ)": 2.316}]}]}